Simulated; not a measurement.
{"material": "amorphous SiO₂/largely crystalline HfO₂ with an oxide layer of Ge", "family": "dipole layers between amorphous silica and largely crystalline hafnia", "design": {"dopant": "Ge", "codopant": null, "share": 50}, "added_cations_1e14_per_cm2": {"Ge": 7.26}, "method": "Learned potentials made this structure. NEP89 quenched the two films, and PET-MAD relaxed them, and then, with every mass set to 25 u, melted the middle of the stack at 5000 K, held it at 3200 K for 4.5 ps, cooled it to 1400 K in 9 ps and then to 100 K, and relaxed it. r²SCAN at 500 eV (PAW, Γ point, dipole correction) then relaxed it for up to 12 steps, towards 0.12 eV/Å. Atoms tagged 0 stayed where the potentials put them, and those tagged 2 moved as one body. The undoped stacks' and crystalline oxides' values were calculated beforehand in the DFT code, with the same PAW files. A threshold shift is the vacuum step of a blank, which is the same stack with a layer of HfO₂, less this stack's.", "check_against_measurements": "This method missed its check: for six elements, differences between mean shifts were 0.32 V off, where 0.25 was allowed and predicting no change gives 0.44. That supports a large change's direction, and not its size. The other quantities are unchecked. No measured shift was compared for Ge.", "limits": "There is no silicon channel, gate metal or fixed charge, and the layer was put at the interface by hand. The potentials have no explicit long-range electrostatics. PET-MAD's energies favour large dipoles more than r²SCAN's do, so it probably exaggerates differences between layers. The slab's free faces can set its gap. The melt's height is fixed by an assumed volume for each oxide, which the added thickness mostly repeats.", "note": "This is one small glass. Its step scatters from glass to glass by 0.6 to 1.2 V, depending on the layer, so only the mean of many is a prediction. A state's shares are as the DFT code divides it among the atoms, and another division would give other shares.", "zero_of_the_shifts": "The blank only adds HfO₂ to HfO₂, which should shift nothing, yet its vacuum step lies 0.26 ± 0.05 V from that of the stack with no layer, for an unknown cause. So the zero of these shifts is unsure by about that much, and those from the blank were mostly more negative than the measured ones.", "threshold_shift_of_all_cells_V": {"mean": 0.011, "standard_error": 0.078, "cells": 122, "mean_from_the_stack_with_no_layer": 0.277}, "left_out_of_the_mean_because": "the gap was under 0.2 eV", "r2SCAN": {"vacuum_step_hafnia_less_silica_eV": -1.099, "slab_gap_eV": 0.018, "highest_filled_state_shares": {"O": 0.95, "Si": 0.0, "Hf": 0.04, "Ge": 0.01}, "lowest_empty_state_shares": {"O": 0.95, "Si": 0.0, "Hf": 0.04, "Ge": 0.01}, "threshold_shift_V": -0.24, "largest_force_left_eV_per_angstrom": 0.112, "dopants": {"Ge": {"effective_coordination_number": 3.73, "oxygen_bond_angstrom": 1.755, "share_of_its_oxygens_on_Si": 0.4, "share_of_its_oxygens_on_Hf": 0.44}}, "Si_O_Si_bridges": 41, "oxygens_on_one_Si": 15, "O_O_bonds": 0}, "structure_from_the_learned_potentials": {"cell_angstrom": [10.5, 10.5, 30.0], "elements": "O Si O O O O Si O O O Si O O O Si O O Si O Si O Si O O O Si O Si Si O Si Si O O O O Si O O O O O Si O O O O O Si Si Si Si O O O O O O O O Si O O Si Si Si O O Si O Si O Hf O O O Hf Hf Hf O O O Hf Hf O O O Hf Hf O O Hf O O O O Hf O O Hf Hf Hf O O O O O O Hf O Hf O O O O O Hf O Hf Hf O Hf O Hf O O O O O O Hf O Hf O O O O O Hf Hf O O O O Ge Ge O O Ge O O O Ge O Ge Ge O Ge O O O O Ge O O O O O", "tags": "101011110110010110111010100010111101110000100001001010100100000101101100222222211122122112121111122112221122211121212121212121212211221212111211111111111111111111111111", "positions_angstrom": [[5.497, 1.296, 12.723], [9.276, 6.598, 9.21], [2.75, 7.777, 11.031], [2.996, 5.014, 5.493], [7.921, 1.695, 11.772], [6.973, 7.717, 14.967], [9.886, 6.048, 14.926], [8.179, 8.045, 12.608], [1.563, 6.036, 7.224], [8.851, 6.262, 10.738], [0.127, 0.411, 11.416], [9.256, 2.443, 7.778], [2.486, 1.594, 9.218], [8.172, 10.055, 14.278], [8.118, 1.306, 7.667], [9.269, 10.466, 10.575], [4.312, 4.839, 12.621], [5.619, 5.34, 8.764], [3.889, 10.025, 11.832], [2.882, 9.368, 10.752], [7.037, 3.075, 13.922], [3.418, 9.474, 7.747], [2.504, 3.192, 13.654], [8.483, 7.932, 8.692], [0.103, 10.446, 15.827], [4.455, 5.193, 6.196], [5.246, 6.572, 5.834], [1.819, 4.564, 6.561], [5.432, 10.285, 12.154], [4.248, 5.209, 7.854], [1.301, 0.437, 16.958], [1.576, 2.681, 10.067], [1.802, 5.54, 12.484], [0.509, 1.916, 10.992], [0.328, 7.123, 9.157], [5.895, 9.24, 13.28], [7.345, 8.762, 13.814], [2.577, 3.548, 10.996], [0.644, 3.569, 9.065], [4.739, 2.2, 7.91], [10.146, 8.079, 6.782], [4.772, 8.794, 7.171], [8.35, 6.472, 12.277], [6.522, 4.073, 8.245], [7.016, 1.912, 6.633], [3.622, 9.763, 9.35], [6.17, 6.789, 8.292], [6.511, 10.166, 10.917], [5.922, 2.996, 7.154], [5.887, 7.631, 6.919], [7.769, 0.631, 10.541], [8.675, 8.676, 7.266], [0.643, 5.26, 15.509], [8.685, 10.321, 7.315], [1.369, 9.974, 10.952], [0.257, 4.085, 6.458], [2.465, 3.141, 7.082], [9.422, 5.861, 13.343], [2.119, 8.528, 7.6], [7.323, 1.287, 9.081], [10.026, 3.853, 7.911], [3.101, 0.407, 7.014], [5.366, 3.873, 5.894], [5.658, 4.96, 11.758], [0.922, 7.451, 7.663], [6.664, 2.39, 12.527], [6.86, 5.813, 12.438], [9.201, 5.213, 8.311], [2.777, 4.261, 12.469], [5.307, 5.539, 10.3], [3.167, 1.871, 7.762], [7.318, 8.254, 6.428], [9.689, 2.42, 22.977], [8.334, 9.424, 24.438], [3.083, 5.92, 24.448], [8.334, 5.919, 24.439], [9.702, 5.919, 22.97], [7.032, 4.167, 24.077], [9.701, 9.421, 22.969], [4.387, 4.005, 19.087], [1.26, 9.225, 17.321], [7.072, 0.776, 16.51], [1.787, 7.669, 24.077], [7.039, 7.67, 24.069], [8.707, 8.848, 17.219], [8.275, 0.684, 22.487], [5.884, 2.422, 24.505], [1.981, 5.827, 16.94], [7.259, 8.268, 18.531], [3.025, 4.162, 22.496], [5.562, 7.744, 19.615], [1.779, 0.672, 24.085], [1.744, 6.345, 20.431], [1.667, 4.436, 18.542], [9.728, 5.767, 20.911], [8.584, 5.563, 15.781], [2.586, 0.298, 20.303], [0.631, 2.42, 24.507], [5.554, 4.168, 22.693], [2.867, 2.66, 15.527], [2.652, 4.479, 20.331], [4.449, 5.92, 22.975], [0.306, 4.167, 22.694], [5.894, 5.925, 24.497], [3.143, 4.36, 16.319], [9.554, 2.382, 20.789], [3.038, 7.672, 22.493], [5.553, 0.674, 22.693], [4.437, 2.421, 22.984], [6.839, 5.1, 19.836], [8.505, 4.25, 20.283], [3.438, 6.839, 18.316], [5.895, 9.418, 24.499], [5.407, 9.27, 17.07], [5.564, 7.672, 22.681], [1.183, 2.165, 16.722], [7.032, 0.673, 24.076], [7.021, 2.433, 20.058], [4.449, 9.422, 22.977], [0.534, 2.75, 18.722], [3.075, 2.423, 24.465], [3.35, 7.841, 20.25], [8.276, 4.161, 22.488], [5.315, 5.886, 18.967], [0.642, 5.924, 24.501], [1.572, 9.01, 20.516], [3.083, 9.423, 24.449], [4.233, 2.146, 20.896], [0.305, 0.674, 22.694], [3.024, 0.684, 22.498], [3.377, 8.884, 16.964], [4.131, 9.588, 21.004], [1.781, 4.167, 24.084], [8.326, 2.422, 24.456], [9.477, 3.995, 18.623], [0.316, 7.671, 22.684], [6.543, 6.616, 17.444], [8.289, 7.672, 22.483], [8.483, 0.736, 20.263], [0.026, 7.516, 20.115], [1.753, 2.606, 20.353], [0.641, 9.417, 24.5], [9.194, 1.425, 18.271], [3.342, 9.531, 18.826], [5.33, 2.592, 19.645], [8.319, 1.967, 16.842], [9.146, 2.053, 15.279], [6.992, 10.269, 19.128], [9.589, 0.517, 14.538], [10.461, 0.425, 13.029], [4.86, 1.477, 18.341], [2.72, 7.376, 15.913], [10.301, 8.306, 16.854], [4.206, 5.9, 20.828], [5.95, 0.28, 17.727], [6.157, 3.384, 15.415], [9.535, 9.639, 20.755], [1.351, 7.212, 12.092], [4.816, 2.322, 15.49], [7.223, 3.364, 16.837], [10.172, 7.648, 15.209], [8.616, 7.506, 19.544], [6.991, 6.219, 15.811], [1.314, 0.755, 18.639], [6.201, 3.483, 11.445], [2.813, 0.33, 16.24], [0.361, 7.032, 18.037], [5.768, 5.094, 15.307]]}, "structure_after_r2SCAN": {"cell_angstrom": [10.5, 10.5, 30.0], "elements": "O Si O O O O Si O O O Si O O O Si O O Si O Si O Si O O O Si O Si Si O Si Si O O O O Si O O O O O Si O O O O O Si Si Si Si O O O O O O O O Si O O Si Si Si O O Si O Si O Hf O O O Hf Hf Hf O O O Hf Hf O O O Hf Hf O O Hf O O O O Hf O O Hf Hf Hf O O O O O O Hf O Hf O O O O O Hf O Hf Hf O Hf O Hf O O O O O O Hf O Hf O O O O O Hf Hf O O O O Ge Ge O O Ge O O O Ge O Ge Ge O Ge O O O O Ge O O O O O", "tags": "101011110110010110111010100010111101110000100001001010100100000101101100222222211122122112121111122112221122211121212121212121212211221212111211111111111111111111111111", "positions_angstrom": [[5.51, 1.236, 12.743], [9.276, 6.598, 9.21], [2.77, 7.775, 11.042], [2.996, 5.014, 5.493], [7.918, 1.651, 11.754], [6.927, 7.641, 14.89], [9.769, 5.911, 14.836], [8.118, 7.966, 12.528], [1.563, 6.036, 7.224], [8.812, 6.205, 10.7], [0.095, 0.361, 11.353], [9.256, 2.443, 7.778], [2.486, 1.594, 9.218], [8.087, 9.981, 14.16], [8.118, 1.306, 7.667], [9.236, 10.419, 10.529], [4.285, 4.761, 12.61], [5.619, 5.34, 8.764], [3.826, 10.066, 11.825], [2.861, 9.376, 10.733], [7.019, 3.07, 13.86], [3.418, 9.474, 7.747], [2.433, 3.118, 13.579], [8.483, 7.932, 8.692], [-0.026, 10.283, 15.746], [4.455, 5.193, 6.196], [5.246, 6.572, 5.834], [1.819, 4.564, 6.561], [5.389, 10.253, 12.122], [4.248, 5.209, 7.854], [1.233, 0.278, 16.796], [1.554, 2.659, 10.051], [1.8, 5.521, 12.496], [0.493, 1.87, 10.966], [0.328, 7.123, 9.157], [5.807, 9.132, 13.196], [7.267, 8.678, 13.715], [2.54, 3.553, 10.96], [0.644, 3.569, 9.065], [4.739, 2.2, 7.91], [10.146, 8.079, 6.782], [4.772, 8.794, 7.171], [8.288, 6.393, 12.219], [6.522, 4.073, 8.245], [7.016, 1.912, 6.633], [3.622, 9.763, 9.35], [6.17, 6.789, 8.292], [6.47, 10.149, 10.888], [5.922, 2.996, 7.154], [5.887, 7.631, 6.919], [7.744, 0.597, 10.518], [8.675, 8.676, 7.266], [0.515, 5.101, 15.402], [8.685, 10.321, 7.315], [1.325, 9.913, 10.882], [0.257, 4.085, 6.458], [2.465, 3.141, 7.082], [9.375, 5.767, 13.248], [2.119, 8.528, 7.6], [7.323, 1.287, 9.081], [10.026, 3.853, 7.911], [3.101, 0.407, 7.014], [5.366, 3.873, 5.894], [5.62, 4.882, 11.73], [0.922, 7.451, 7.663], [6.65, 2.341, 12.484], [6.82, 5.721, 12.428], [9.201, 5.213, 8.311], [2.75, 4.215, 12.438], [5.282, 5.519, 10.298], [3.167, 1.871, 7.762], [7.318, 8.254, 6.428], [9.528, 2.258, 22.777], [8.173, 9.262, 24.238], [2.922, 5.758, 24.248], [8.172, 5.758, 24.239], [9.54, 5.757, 22.77], [6.871, 4.006, 23.876], [9.54, 9.259, 22.769], [4.229, 3.845, 18.912], [1.226, 9.049, 17.142], [6.996, 0.619, 16.348], [1.626, 7.508, 23.877], [6.878, 7.509, 23.869], [8.644, 8.714, 17.234], [8.114, 0.522, 22.287], [5.723, 2.26, 24.305], [1.876, 5.658, 16.769], [7.072, 8.139, 18.432], [2.864, 4.001, 22.296], [5.4, 7.581, 19.47], [1.618, 0.51, 23.884], [1.579, 6.183, 20.271], [1.508, 4.283, 18.389], [9.551, 5.616, 20.706], [8.456, 5.43, 15.671], [2.443, 0.198, 20.142], [0.47, 2.258, 24.307], [5.393, 4.006, 22.492], [2.805, 2.495, 15.406], [2.493, 4.304, 20.165], [4.288, 5.759, 22.775], [0.144, 4.006, 22.494], [5.732, 5.764, 24.297], [3.056, 4.191, 16.228], [9.406, 2.222, 20.605], [2.877, 7.51, 22.293], [5.392, 0.512, 22.493], [4.276, 2.26, 22.784], [6.678, 4.934, 19.626], [8.329, 4.07, 20.088], [3.297, 6.74, 18.116], [5.734, 9.257, 24.299], [5.291, 9.116, 16.932], [5.403, 7.51, 22.481], [1.102, 1.999, 16.573], [6.871, 0.511, 23.876], [6.878, 2.284, 19.863], [4.288, 9.26, 22.777], [0.397, 2.571, 18.547], [2.914, 2.261, 24.265], [3.179, 7.681, 20.073], [8.115, 3.999, 22.288], [5.153, 5.713, 18.778], [0.481, 5.762, 24.301], [1.429, 8.868, 20.317], [2.922, 9.261, 24.249], [4.093, 1.953, 20.689], [0.144, 0.513, 22.494], [2.863, 0.522, 22.298], [3.279, 8.663, 16.764], [3.985, 9.451, 20.787], [1.62, 4.005, 23.884], [8.165, 2.26, 24.256], [9.34, 3.828, 18.442], [0.155, 7.509, 22.484], [6.403, 6.52, 17.308], [8.128, 7.511, 22.283], [8.336, 0.578, 20.084], [-0.105, 7.383, 19.956], [1.62, 2.42, 20.173], [0.48, 9.256, 24.3], [9.078, 1.27, 18.119], [3.22, 9.376, 18.67], [5.184, 2.432, 19.44], [8.202, 1.85, 16.704], [9.08, 1.95, 15.172], [6.823, 10.141, 18.973], [9.512, 0.414, 14.435], [10.443, 0.328, 12.972], [4.717, 1.334, 18.126], [2.633, 7.183, 15.684], [10.207, 8.182, 16.74], [4.042, 5.739, 20.619], [5.832, 0.154, 17.526], [6.058, 3.298, 15.305], [9.375, 9.453, 20.555], [1.395, 7.176, 12.07], [4.752, 2.195, 15.351], [7.084, 3.221, 16.754], [10.055, 7.51, 15.121], [8.448, 7.287, 19.402], [6.879, 6.118, 15.678], [1.2, 0.575, 18.474], [6.143, 3.402, 11.389], [2.734, 0.165, 16.068], [0.255, 6.908, 17.912], [5.624, 5.002, 15.239]]}, "run_times": ["melt and quench of 2 cells with the learned potential PET-MAD, 64 runs (168 atoms): 2,081 to 5,471 s each on 4 vCPUs (AMD EPYC, Intel Xeon).", "r²SCAN relaxation, 127 runs (168 atoms): 105 to 749 s each on 16 vCPUs (AMD EPYC, Intel Xeon).", "HSE06 single point, 4 runs (168 atoms): 431 to 1,491 s each on 16 vCPUs (AMD EPYC, Intel Xeon)."]}